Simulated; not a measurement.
{"material": "amorphous Si₆₃Ca₁₄Zn₁₂Zr₁₁ oxide", "nominal_atomic_percent": {"Ca": 5.11, "O": 63.5, "Si": 22.99, "Zn": 4.38, "Zr": 4.01}, "how_its_cells_were_made": "The learned potential PET-MAD-S 1.6 cooled 6 melts of about 100 atoms (starting temperature 3500 to 4200 K) at 78 to 92 K/ps, with its pressure corrected to DFT's, to 45% of their starting temperature, and then to 300 K in a few ps. VASP, in r²SCAN+rVV10 without spin, then relaxed each glass's atoms and volume at 0 K. Springs kept the hot anions from pairing. So fast a quench leaves more disorder than a real glass has, and the composition may really crystallise or unmix.", "cell": "Number 1 of 6. One cell's values scatter about the glass's.", "atoms_in_the_cell": {"Ca": 5, "O": 63, "Si": 23, "Zn": 4, "Zr": 4}, "structure": {"method": "A learned potential's quench, last relaxed in r²SCAN+rVV10 by our DFT code.", "cubic_cell_side_angstrom": 11.231, "positions_angstrom": {"Ca": [[3.51, 1.03, 9.16], [9.99, 1.44, 0.39], [9.93, 9.07, 6.81], [9.83, 0.74, 4.86], [7.59, 0.58, 2.26]], "O": [[2.31, 3.13, 0.03], [6.72, 4.2, 0.5], [8.17, 0.09, 0.27], [7.2, 6.09, 9.85], [6.07, 4.66, 6.83], [1.93, 6.42, 4.09], [4.42, 2.64, 7.6], [11.19, 6.6, 2.38], [4.08, 5.15, 8.31], [3.97, 3.66, 2.02], [5.0, 9.76, 7.26], [0.66, 11.18, 0.9], [10.4, 5.29, 8.59], [7.56, 8.77, 10.15], [11.15, 7.71, 5.34], [11.03, 3.27, 10.31], [0.99, 10.39, 3.41], [1.73, 4.89, 9.46], [9.56, 0.41, 9.35], [2.85, 7.17, 9.31], [1.26, 11.12, 9.62], [10.43, 9.11, 1.98], [0.32, 7.75, 8.44], [5.34, 2.52, 4.97], [2.45, 9.28, 7.94], [8.55, 3.82, 9.91], [7.74, 3.61, 5.15], [10.08, 2.84, 7.92], [3.17, 0.33, 6.95], [6.05, 3.72, 9.29], [8.57, 5.62, 6.38], [8.27, 7.55, 3.7], [7.65, 10.1, 7.64], [3.27, 10.91, 0.0], [8.76, 2.78, 1.54], [1.53, 8.86, 0.04], [6.12, 7.21, 2.27], [7.6, 1.09, 4.48], [10.39, 6.8, 10.74], [6.49, 5.88, 4.59], [9.08, 7.51, 8.5], [6.84, 9.61, 3.01], [2.13, 3.08, 5.36], [5.27, 0.57, 1.53], [0.45, 5.11, 5.76], [6.53, 7.73, 7.91], [5.51, 9.36, 0.67], [5.59, 0.06, 10.09], [0.81, 4.17, 3.31], [10.01, 0.46, 2.59], [3.56, 0.82, 3.98], [6.69, 8.81, 5.49], [9.08, 9.73, 4.72], [10.9, 11.13, 6.77], [6.58, 2.9, 2.84], [4.21, 9.01, 2.81], [3.1, 9.4, 5.42], [2.12, 5.47, 1.49], [2.09, 6.95, 6.73], [10.69, 2.83, 5.2], [3.89, 5.2, 10.94], [1.64, 2.31, 8.77], [7.95, 5.21, 2.51]], "Si": [[1.93, 7.76, 8.13], [11.09, 10.56, 2.24], [0.74, 3.73, 4.87], [5.65, 8.77, 2.17], [1.1, 6.61, 5.49], [4.91, 10.84, 0.28], [7.11, 4.52, 10.21], [5.17, 4.02, 7.98], [1.2, 5.67, 2.8], [6.85, 2.47, 4.43], [7.17, 6.41, 3.22], [6.48, 9.14, 7.07], [10.4, 6.82, 9.18], [3.13, 4.34, 0.89], [7.58, 3.77, 1.81], [7.73, 9.03, 4.28], [7.22, 5.04, 5.78], [1.66, 10.41, 11.03], [9.97, 3.85, 9.17], [3.18, 5.62, 9.55], [1.41, 3.39, 9.93], [7.56, 7.51, 9.15], [3.45, 9.96, 6.87]], "Zn": [[0.11, 7.8, 0.77], [10.36, 7.94, 3.57], [4.49, 1.98, 2.54], [9.78, 4.15, 6.36]], "Zr": [[7.68, 10.73, 9.79], [3.65, 1.96, 5.78], [11.15, 0.92, 8.35], [2.93, 10.21, 3.68]]}}, "density": {"method": "The volume that VASP's r²SCAN+rVV10 gave after the learned potential's quench.", "known_error": "It was 4% from the measured density (root mean square) in 45 oxide glasses and dense films.", "g_per_cm3": 2.91}, "thermal_conductivity": {"method": "Calculated by the harmonic theory of Allen and Feldman, in r²SCAN+rVV10 without spin, by our plane-wave PAW DFT code. That relaxed the cell's atoms again at its volume, to 0.003 eV/Å, and found its force constants by perturbation theory, at 500 eV and Γ. They were interpolated to 4×4×4 wavevectors, with the long-ranged forces of the Born charges. A mode's diffusivity sums its couplings to the others by the heat flux, and we gave that sum's delta function a Gaussian's standard deviation of 1.3 meV, which is four spacings of the lower half of the modes. The modes have Bose–Einstein statistics, and the structure is frozen at every temperature. Anharmonicity, the long free paths of sound waves, any electrons' heat and a film's interfaces are left out.", "known_error": "It usually reads low, and it failed its check on films. For about 55 bulk oxide glasses at room temperature, it gave a median 0.8 of the measured value, and 0.65 to 1.1 for eight in ten. About a quarter of those were measured as diffusivities, which we multiplied by our own heat capacities. For 19 oxide and nitride films the median was 0.8 too, but that range was 0.5 to 1.6, and it predicted the changes between one laboratory's films no better than assuming none. In–Zn and In–Ga–Zn oxides read 0.45 to 0.75, and no oxide of Hf or Zr could be checked. Other temperatures are nearly unchecked, and the cold values can be much lower still, as Si₃N₄'s was at 100 K.", "at_300_k_w_per_m_k": 0.748, "along_x_y_and_z_at_300_k_w_per_m_k": [0.732, 0.677, 0.835], "by_temperature_w_per_m_k": {"100 K": 0.422, "150 K": 0.555, "200 K": 0.642, "250 K": 0.703, "300 K": 0.748, "400 K": 0.81, "500 K": 0.849, "600 K": 0.874}}, "dielectric_response": {"method": "Perturbation theory in r²SCAN+rVV10 by our DFT code, on a shifted 2×2×2 mesh, with the ions' part from the harmonic modes at Γ. One soft mode can dominate that part in a cell.", "known_error": "These weren't themselves checked against measurements. In 356 oxide cells both constants were a median 2% above those of a method in VASP, whose static constant erred by about 25% against measured oxides. That one was 1.6 to 1.8 times too high for five of nine films with much La or Zr, and only 0.4 to 0.6 of the four highest measured constants, those of Nb₂O₅, SrTa₂O₆, LaLuO₃ and a bismuth borate.", "electronic_dielectric_constant": 2.58, "static_dielectric_constant": 6.3, "mean_born_charges_e": {"Ca": 2.38, "O": -1.77, "Si": 3.23, "Zn": 2.06, "Zr": 4.23}}, "run_times": ["r²SCAN+rVV10 relaxation, perturbation theory with a field and Allen–Feldman sums in our DFT code (99 atoms): 481 s on 16 vCPUs (AMD EPYC)."]}